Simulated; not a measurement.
{"formula": "Y2V4Fe3C3", "space_group": "C2/c", "property": "magnetic ground state among collinear orders", "method": {"name": "r²SCAN", "program": "dft", "known_error": "On metals of V to Ni other than oxides and halides in our tests, it told rightly whether a magnet has a net moment or is an antiferromagnet in 82 of 96, made strong magnets' net moments 14% too large on average, and gave moments to 13 of 22 that have no magnetic order. Its competing phases and elements may have used any of our builds. Put on one zero, their energies agreed within 0.13 meV per atom in nine of ten, but about one magnetic run in fifty ended in another state."}, "notes": ["The moments are spins alone, and a site's is that within a sphere whose radius is about 0.4 of its atom's shortest bond.", "A label such as V1 counts that element's sites, in the structure's order.", "The polarisation is averaged over about 0.1 eV.", "Moments that are too large can reverse the polarisation's sign, as they do in iron.", "r²SCAN puts the magnetic metals Cr, Fe and Co too low in energy beside many of their compounds, so one that has been made can seem unstable, most of all where that element is among its competing phases.", "In our tests r²SCAN made most magnetic metals' net moments too large, a few by over half. A weak moment can be several times too large, and even a large one may not be real."], "caution": "Some of these results are doubtful; see the notes after them.", "structure": {"cell": {"a": 9.124, "b": 5.281, "c": 13.541, "beta": 103.24}, "sites": [["Y", "8f", 0.039, 0.0812, 0.8758], ["V", "8f", 0.1097, 0.4063, 0.0787], ["V", "8f", 0.2287, 0.4214, 0.4213], ["Fe", "4e", 0, 0.4192, 0.25], ["Fe", "8f", 0.249, 0.1628, 0.25], ["C", "4c", 0.25, 0.25, 0], ["C", "8f", 0.0894, 0.2683, 0.4999]], "relaxed_in": "r²SCAN", "starting_structure": "a calculated one from the Open Quantum Materials Database"}, "values": {"magnetic_order": "ferrimagnetic", "kind_of_order_is_decided_in_this_method": false, "net_moment_μB_per_formula_unit": 4.76, "magnetisation_T": 0.35, "site_moments_μB": {"Y": -0.11, "V1": -0.35, "V2": -0.35, "Fe1": 2.75, "Fe2": 2.74, "C1": 0.06, "C2": 0.05}, "spin_polarisation_at_fermi_level_percent": 37, "list_of_orders": [{"order": "parallel spins on Fe1 and Fe2 with V1 and V2 opposed", "energy_meV_per_magnetic_atom": 0}, {"order": "spins opposed in none of the Fe1–Fe2 pairs at 2.63 Å, none of the Fe2–Fe2 pairs at 2.64 Å and all of the Fe1–Fe2 pairs at 6.65 Å", "energy_meV_per_magnetic_atom": 1.1}, {"order": "spins opposed in 1/4 of the Fe1–Fe2 pairs at 2.63 Å, half of the Fe2–Fe2 pairs at 2.64 Å and 1/4 of the Fe1–Fe2 pairs at 6.65 Å", "energy_meV_per_magnetic_atom": 137}, {"order": "spins opposed in all of the Fe1–Fe2 pairs at 2.63 Å, all of the Fe2–Fe2 pairs at 2.64 Å and all of the Fe1–Fe2 pairs at 6.65 Å", "energy_meV_per_magnetic_atom": 260}]}, "ground_state": {"method": "r²SCAN", "program": "dft", "energy_above_hull_meV_per_atom": 53}, "notes_on_the_results": {"notes": ["By their coarse meshes of k-points, the list's energies can be several meV off.", "The magnetic order is undecided, since the lowest states are too close to rank with confidence. One of them has opposed spins and no net moment, and the values are for another.", "This is the lowest state found from 22 collinear starts. The list's distances and energies, per Fe, are from rougher runs with fewer k-points, on the structure relaxed from parallel spins. With the two compared states relaxed and with the full k-points, the best other state whose large spins aren't parallel lies 1.2 meV per Fe higher. The list leaves out further states, from +138 up."]}}